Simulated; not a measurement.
{"formula": "BaGeF6", "space_group": "R-3", "property": "surface energy and band edges", "of": {"face": "(1 0 -1 0)", "termination": "F, with F at 0.50 Å and F at 0.92 Å beneath it as cut"}, "method": {"name": "r²SCAN on a slab, with HSE06 for the band edges that are marked so", "program": "dft", "known_error": "In our tests on ten faces, ionisation energies were on average 0.4 eV off in HSE06 and 0.8 in r²SCAN, and up to 1.1 and 1.7 too low (MgO), and seven faces' affinities 0.3 and 0.4 eV off on average, and up to 0.9 and 1.2; the surface energy is untested."}, "notes": ["The band edges are the crystal's own, and leave out the face's states in the gap.", "The cut isn't flat, but goes round some atoms.", "The cut breaks 15.4 Ba–F (2.80 Å) bonds per nm², for the two new faces together.", "The slab is bare and stoichiometric. A learned potential (PET-OMat) chose its cut and starting positions, from which r²SCAN relaxed it, with its middle held. A reconstruction may have been missed.", "The remaining notes are on the crystal's structure and ground state.", "The gap of a halide in r²SCAN is typically 25 to 35% too narrow, by our tests."], "caution": "Some of these results are doubtful; see the notes after them.", "structure": {"cell": {"a": 7.292, "c": 7.108}, "sites": [["Ba", "3a", 0, 0, 0], ["Ge", "3b", 0, 0, 0.5], ["F", "18f", 0.0795, 0.2257, 0.6515]], "relaxed_in": "r²SCAN", "starting_structure": "a calculated one from the Alexandria database", "slab": {"atoms": 64, "thickness_A": 16.8, "surface_cell": {"a": 7.11, "b": 7.29, "gamma": 90.0}}}, "values": {"surface_energy_J_per_m2": 0.38, "ionisation_energy_eV": 9.74, "electron_affinity_eV": 2.54, "ionisation_energy_hse06_eV": 10.92, "electron_affinity_hse06_eV": 2.21, "gap_at_face_eV": 6.69, "filled_surface_states_above_valence_top_eV": 0.52, "tensile_surface_stress_averaged_over_directions_N_per_m": 0.7, "outer_atoms_move_out_from_slab_middle_A": {"F": -0.06}}, "ground_state": {"method": "r²SCAN", "program": "dft", "energy_above_hull_meV_per_atom": 0, "magnetic_order": "none"}, "notes_on_the_results": {"notes": ["The gap is wider than any in our tests, so the band edges may be off by more than in those."]}, "run_times": {"this_property": ["The learned potential PET-OMat, first guess at the structure, which DFT may not use (8 atoms): 12 s on 4 vCPUs (AMD EPYC).", "The learned potential PET-OMat, screening and relaxations of candidate slabs, 3 runs (at most 128 atoms): from 92 s (1 face) to 7.8 min (14 faces) on 16 vCPUs, summing to 11 min.", "r²SCAN relaxation in a fixed cell, 6 runs (cell with vacuum): from 15 s (24 atoms, 12 k-points, 5 steps) to 2.1 min (96 atoms, 6 k-points, 5 steps) on 16 vCPUs, summing to 5.8 min.", "r²SCAN single point, 7 runs (cell with vacuum): from 11 s (40 atoms, 20 k-points) to 83 s (96 atoms, 6 k-points) on 16 vCPUs, summing to 3.8 min.", "r²SCAN single point, 5 runs: from 9 s (24 atoms, 6 k-points, cell with vacuum) to 25 s (40 atoms, 4 k-points, cell with vacuum) on 4 vCPUs (Intel Xeon), summing to 82 s.", "r²SCAN single point with band energies, 3 runs (cell with vacuum): from 33 s (64 atoms, 9 k-points, bands at 20 k-points) to 76 s (40 atoms, 20 k-points, bands at 29 k-points) on 16 vCPUs, summing to 2.8 min.", "r²SCAN single point with band energies, 2 runs (8 atoms, bands at 1 k-point): 4 s (54 k-points) and 4 s (81 k-points) on 4 vCPUs (Intel Xeon).", "HSE06 single point, 4 runs: from 12 s (8 atoms, 54 k-points) to 3.4 min (64 atoms, 4 k-points, cell with vacuum) on 16 vCPUs (Intel Xeon), summing to 5.7 min.", "Together these used 7.9 vCPU-hours.", "These runs were for 3 cuts of its faces together."]}}